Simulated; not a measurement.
{"formula": "GeSe", "space_group": "Imm2", "property": "electric field gradients and quadrupole couplings", "method": {"name": "r²SCAN+rVV10", "program": "dft", "known_error": "In our tests on 74 crystals, 83 quadrupole couplings of various elements lay typically 10% from the measured ones, and within 25% four times in five, though small ones can be far off."}, "notes": ["The gradients are for atoms at rest. Vzz is the tensor's principal value of largest size. A coupling is the size of eQVzz/h, for the isotope's tabulated quadrupole moment Q (Stone, IAEA, INDC(NDS)-0833, 2021). A site's number counts its element's sites in the structure's order."], "caution": "The crystal's structure or ground state is in some doubt; see the notes after the results.", "values": {"sites": {"Ge1": {"Vzz_1e21_V_per_m2": 12.8, "asymmetry": 0.71, "Vzz_axis": "along b", "isotope": "73Ge", "quadrupole_coupling_size_MHz": 60.8, "highest_NQR_line_MHz": 9.7}, "Ge2": {"Vzz_1e21_V_per_m2": -5.69, "asymmetry": 0.23, "Vzz_axis": "at 51° to its shortest bond (to Se)", "isotope": "73Ge", "quadrupole_coupling_size_MHz": 27.0, "highest_NQR_line_MHz": 4.48}, "Se1": {"Vzz_1e21_V_per_m2": -17.4, "asymmetry": 0.54}, "Se2": {"Vzz_1e21_V_per_m2": 7.0, "asymmetry": 0.29}}}, "structure": {"cell": {"a": 3.716, "b": 14.071, "c": 5.819}, "sites": [["Ge", "2a", 0, 0, 0], ["Ge", "4d", 0, 0.1738, 0.4941], ["Se", "2b", 0, 0.5, 0.7948], ["Se", "4d", 0, 0.2023, 0.0591]], "relaxed_in": "r²SCAN+rVV10", "starting_structure": "a calculated one from the Alexandria database"}, "ground_state": {"method": "r²SCAN+rVV10", "program": "dft", "energy_above_hull_meV_per_atom": 105, "magnetic_order": "none"}, "notes_on_the_results": {"notes": ["By Löwdin's projections, Ge1's p orbital along the axis of Vzz holds 0.58 electrons, and the two across it 0.72 each on average; Ge2's p orbital along the axis of Vzz holds 0.76 electrons, and the two across it 0.61 each on average. These counts move charge from anions to cations, so they compare only between sites with like neighbours, and to about 0.03 electron. In our tests an imbalance of under 0.2 electron followed the gradient poorly.", "The remaining notes are on the crystal's structure and ground state.", "The crystal lies 105 meV per atom above another structure of this formula, one from Alexandria in space group R-3m, whose strongest bonds, judged by their lengths, form layers.", "Another structure of this formula, a measured one (COD 1528768) in space group Pnma, whose strongest bonds, judged by their lengths, form layers, lies 76 meV per atom below the crystal.", "At its size, the gap in r²SCAN+rVV10 is typically 20 to 40% too narrow, by our tests, and can be under half the real one."]}, "run_times": {"this_property": ["r²SCAN+rVV10 single point with electric field gradients (6 atoms, 320 k-points): 18 s on 4 vCPUs (Intel Xeon).", "r²SCAN+rVV10 single point (6 atoms, 320 k-points): 16 s on 4 vCPUs (AMD EPYC).", "Together these used 2.3 vCPU-minutes."]}}